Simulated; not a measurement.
{"formula": "MgSiO3", "space_group": "P2_1/c", "property": "thermal expansion", "method": {"name": "the quasi-harmonic approximation to first order (Grüneisen's relation), by finite displacements in r²SCAN", "program": "The DFT code for the forces and stresses, with our own scripts for the phonons and their sums", "known_error": "In our test of r²SCAN on 31 insulators without moments, mostly simple and all bonded in three dimensions, the mean coefficient near 300 K was typically 9% from the measured one, and nine in ten were within 20%, while the seven whose axes were compared, all uniaxial, were typically 1 × 10⁻⁶/K off along an axis and 4 at worst, which a crystal that expands more may exceed."}, "notes": ["The phonons are frozen waves at 2 special wavevectors, in supercells of up to 80 atoms, with the crystal pulled and pushed by up to 0.8%.", "The modes and the stiffness are kept as at 0 K, so above 300 K a real crystal's coefficient usually rises further than these do.", "The full quasi-harmonic approximation, which lets the crystal soften as it swells, tends to overshoot in insulators. Here the full approximation takes each frequency as a straight line in the strain. In our test on seven cubic crystals, a fifth to a third of its rise over the first-order value came from that simplification.", "The listed modes are at the volume of 0 K, and their Grüneisen parameters are for pressure from all sides. A single mode's is less sure than a group's, above all at a low frequency.", "Left out are defects, melting and other changes of phase, and any anharmonicity beyond the modes' shift with strain.", "A mean coefficient is over the directions, and at one temperature unless a range is named. The bulk moduli are Reuss's bound. Those at 0 and 300 K are the static lattice's at those temperatures' volumes, so they have only the softening that comes from swelling. The modes are grouped by frequency, and their Grüneisen parameters are weighted by heat capacity. Those, the thermal pressures and any compliances are at the volume of 0 K with zero-point motion, and the mean coefficient is the thermal pressure over three times the modulus there.", "Wavevectors q are in the reciprocal axes of the conventional cell.", "The remaining notes are on the crystal's structure and ground state.", "The gap in r²SCAN is typically 20 to 30% too narrow, by our tests."], "structure": {"cell": {"a": 9.375, "b": 8.81, "c": 5.166, "beta": 103.28}, "sites": [["Mg", "4e", 0.2441, 0.0127, 0.4573], ["Mg", "4e", 0.2489, 0.6536, 0.4652], ["Si", "4e", 0.0536, 0.1629, 0.825], ["Si", "4e", 0.4567, 0.159, 0.2527], ["O", "4e", 0.1057, 0.193, 0.1543], ["O", "4e", 0.1239, 0.6604, 0.7474], ["O", "4e", 0.1344, 0.0176, 0.7447], ["O", "4e", 0.3665, 0.6604, 0.1797], ["O", "4e", 0.3769, 0.5009, 0.6979], ["O", "4e", 0.3938, 0.2185, 0.5115]], "relaxed_in": "r²SCAN", "starting_structure": "a measured one from the Crystallography Open Database"}, "values": {"mean_linear_expansion_at_300_K_1e-6_per_K": 8.5, "expansion_by_axis_at_300_K_1e-6_per_K": {"a": 4.6, "b": 11.1, "c": 8.2}, "principal_expansions_at_300_K_1e-6_per_K": [3.1, 11.1, 11.4], "mean_linear_expansion_by_temperature_1e-6_per_K": {"100 K": 3.3, "200 K": 6.8, "300 K": 8.5, "400 K": 9.4, "500 K": 10.0, "700 K": 10.6, "1000 K": 10.9, "1300 K": 11.1}, "mean_linear_expansion_from_300_to_1000_K_1e-6_per_K": 10.3, "fully_quasi_harmonic_expansion_at_300_K_1e-6_per_K": 9.0, "mean_gruneisen_parameter_at_300_K": 1.05, "mean_frequency_by_third_of_the_modes_cm-1": {"lowest": 227, "middle": 422, "highest": 840}, "gruneisen_parameter_by_third_of_the_modes": {"lowest": 1.4, "middle": 0.8, "highest": 0.5}, "part_of_mean_expansion_by_third_of_the_modes_1e-6_per_K": {"lowest": 5.4, "middle": 2.4, "highest": 0.7}, "thermal_pressure_at_300_K_MPa_per_K": 2.7, "zero_point_swelling_percent_of_volume": 0.92, "volume_at_300_K_Å3_per_atom": 10.52, "density_at_300_K_g_per_cm3": 3.17, "static_bulk_modulus_GPa": 113, "bulk_modulus_at_0_K_GPa": 105, "bulk_modulus_at_300_K_GPa": 101, "heat_capacity_at_constant_pressure_at_300_K_J_per_K_mol_atoms": 16.3, "specific_heat_at_300_K_J_per_g_K": 0.81, "calculated_wavevectors": [{"at": "q = (1/2, 0, 0)", "percent_of_zone": 50.0, "modes_as_cm-1_and_gruneisen_parameter": [[84, 2.2], [84, 4.0], [85, 1.9], [87, 0.8], [131, 3.4], [136, 0.2], [147, 1.8], [156, 1.8], [159, 2.1], [163, 1.2], [170, 1.69], [171, 1.4], [185, 2.19], [185, 0.65], [196, 1.49], [204, 1.77], [206, 1.1], [207, 2.18], [212, 1.57], [229, 1.27], [232, 1.64], [235, 0.99], [240, 1.34], [242, 1.87], [243, 1.14], [260, 1.16], [264, 0.92], [271, 1.31], [284, 1.49], [286, 1.69], [297, 1.28], [298, 1.33], [304, 1.12], [305, 0.81], [305, 0.77], [308, 1.86], [311, 1.68], [312, 1.86], [314, 0.88], [319, 1.24], [327, 2.01], [330, 1.08], [331, 1.12], [346, 1.65], [346, 1.03], [349, 1.48], [356, 0.64], [360, 0.84], [373, 1.17], [386, 1.39], [390, 0.61], [393, 0.76], [395, 1.11], [397, 0.94], [400, 0.87], [405, 0.37], [406, 0.73], [406, 0.38], [411, 0.66], [422, 0.92], [428, 0.39], [439, 0.63], [439, 0.76], [444, 0.52], [447, 0.72], [448, 0.4], [457, 0.92], [459, 0.65], [468, 0.46], [473, 0.31], [477, 0.51], [482, 0.12], [482, 0.67], [491, 0.44], [496, 0.61], [497, 0.44], [516, 0.32], [520, 0.62], [529, 0.44], [529, 0.74], [531, 0.44], [535, 0.59], [537, 0.4], [554, 0.38], [562, 0.77], [568, 0.41], [579, 0.43], [592, 0.56], [651, 0.7], [653, 0.62], [678, 0.64], [687, 0.62], [724, 0.31], [730, 0.26], [747, 0.43], [749, 0.39], [847, -0.14], [848, -0.14], [886, 0.61], [894, 0.75], [902, 0.05], [904, 0.75], [907, 0.63], [923, -0.13], [926, 0.39], [928, 0.4], [953, 0.66], [967, 0.69], [997, 0.64], [1006, 0.39], [1012, 0.63], [1017, 0.53], [1024, 0.74], [1026, 0.74], [1033, 0.69], [1037, 0.65], [1059, 0.65], [1064, 0.59], [1124, 0.64], [1142, 0.62]]}, {"at": "q = (1/2, 0, 1/2)", "percent_of_zone": 50.0, "modes_as_cm-1_and_gruneisen_parameter": [[132, 1.7], [132, 1.7], [139, 2.0], [139, 2.0], [165, 1.2], [165, 1.2], [176, 2.08], [176, 2.08], [184, 1.13], [184, 1.13], [196, 2.91], [196, 2.91], [200, 1.32], [200, 1.32], [207, 1.24], [207, 1.24], [219, 0.81], [219, 0.81], [237, 1.64], [237, 1.64], [245, 1.05], [245, 1.05], [253, 0.74], [253, 0.74], [259, 1.32], [259, 1.32], [266, 1.02], [266, 1.02], [287, 0.9], [287, 0.9], [288, 0.99], [288, 0.99], [292, 1.06], [292, 1.06], [298, 1.18], [298, 1.18], [313, 1.2], [313, 1.2], [316, 0.99], [316, 0.99], [325, 0.66], [325, 0.66], [334, 2.0], [334, 2.0], [341, 1.56], [341, 1.56], [346, 1.16], [346, 1.16], [357, 0.89], [357, 0.89], [368, 0.77], [368, 0.77], [373, 1.06], [373, 1.06], [401, 0.6], [401, 0.6], [404, 0.86], [404, 0.86], [408, 0.82], [408, 0.82], [425, 0.61], [425, 0.61], [432, 0.84], [432, 0.84], [449, 0.68], [449, 0.68], [453, 0.52], [453, 0.52], [463, 0.88], [463, 0.88], [474, 0.52], [474, 0.52], [480, 0.74], [480, 0.74], [491, 0.49], [491, 0.49], [516, 0.3], [516, 0.3], [533, 0.31], [533, 0.31], [553, 0.39], [553, 0.39], [565, 0.37], [565, 0.37], [576, 0.5], [576, 0.5], [596, 0.5], [596, 0.5], [666, 0.49], [666, 0.49], [688, 0.56], [688, 0.56], [704, 0.54], [704, 0.54], [720, 0.65], [720, 0.65], [882, 0.22], [882, 0.22], [886, 0.45], [886, 0.45], [923, 0.48], [923, 0.48], [934, 0.39], [934, 0.39], [945, 0.67], [945, 0.67], [953, 0.37], [953, 0.37], [999, 0.36], [999, 0.36], [1020, 0.41], [1020, 0.41], [1030, 0.72], [1030, 0.72], [1044, 0.67], [1044, 0.67], [1066, 0.61], [1066, 0.61], [1078, 0.66], [1078, 0.66]]}]}, "measured": ["The measured bulk modulus is 108.5 ± 6.4 GPa, at room temperature, by x-ray diffraction under pressure (Shinmei et al., American Mineralogist, 1999).", "The measured mean linear thermal expansion is 9.97 × 10⁻⁶/K, from 293 to 1,094 K, by x-ray diffraction, on a powder (Hugh-Jones, American Mineralogist, 1997).", "Measured on MgSiO3 (orthorhombic): Grüneisen parameter 0.926 (298 K, from measured expansion, bulk modulus and heat capacity).", "Measured on MgSiO3 (enstatite, Pbca): Grüneisen parameter 1.23 (300 K).", "Measured: bulk modulus 111.1 GPa (single crystal, single-crystal X-ray diffraction under pressure).", "Measured: density 3.19 g/cm³ (clinoenstatite, theoretical density).", "Measured: density 3.21 g/cm³ (clinoenstatite, typical value for natural mineral).", "Measured: density 3.2 g/cm³ (clinoenstatite).", "Measured: heat capacity 81.9 J/(mol K) (clinoenstatite, 298 K).", "Measured: heat capacity 19.56 cal/(mol K) (clinoenstatite, 298 K).", "Measured: heat capacity 82.12 J/(mol K) (clinoenstatite, 298.15 K).", "Measured: linear thermal expansion coefficient 8.9 10⁻⁶/K (clinoenstatite, 293 to 873 K).", "Measured: linear thermal expansion coefficient 13.5 10⁻⁶/K (clinoenstatite, mean up to 1000 C, approximate).", "Measured: volume 10.39 Å³/atom (diffraction).", "Measured: volume 10.46 Å³/atom (diffraction)."], "ground_state": {"method": "r²SCAN", "program": "dft", "energy_above_hull_meV_per_atom": 0, "magnetic_order": "none"}, "notes_on_the_results": {"notes": ["As a check, a set that samples the zone more coarsely (one special wavevector, in a supercell of 80 atoms) gives a mean coefficient of 8.4 × 10⁻⁶/K and a mean Grüneisen parameter of 1.04, both at 300 K. In one direction the two sets' coefficients differ by up to 0.6 × 10⁻⁶/K. Both sets were chosen by the learned potentials PET-OMAD and PET-OMat, which give 9.7 and 10.8 × 10⁻⁶/K for the mean coefficient at 300 K, on structures that the potentials relaxed and DFT didn't.", "In the coarser set of wavevectors, the Grüneisen parameters of the groups of modes differ by up to 0.06, and their mean frequencies by up to 3%.", "Modes with a negative Grüneisen parameter cancel under 1% of what the rest adds to the mean coefficient. In the coarser set that share is 0%.", "In so low a symmetry the expansion's principal directions needn't be the cell's axes. That of the lowest coefficient lies at 25° to a, 90° to b and 51° to c, and that of the highest at 65° to a, 90° to b and 39° to c. At the rate that holds at 300 K, β changes by −0.42° for each 1000 K.", "In DFT the crystal has no imaginary mode at the wavevectors that were calculated for these numbers, near the volume that zero-point motion gives it. It is stable throughout the zone in the learned potentials PET-OMAD and PET-OMat, on structures that the potentials relaxed and DFT didn't. But in the learned potential PET-MAD, which relaxes the structure in place of DFT, the crystal has an imaginary mode of 50i cm⁻¹ at rest or under a slight strain. None of the distortions that DFT tried, which a separate search in learned potentials chose and which were frozen in with nothing relaxed, lowers its energy by as much as 0.3 meV per atom. If it has a very soft mode after all, so few wavevectors miss what that adds.", "A separate calculation of its harmonic spectrum, by frozen waves, found no imaginary mode at its own wavevectors."]}, "run_times": {"this_property": ["The learned potential PET-OMAD, relaxation, and quasi-harmonic phonons in supercells (40-atom unit cell): 9.5 min on 16 vCPUs (AMD EPYC).", "The learned potential PET-MAD, relaxation, and quasi-harmonic phonons in supercells (40-atom unit cell): 13 min on 16 vCPUs (AMD EPYC).", "The learned potential PET-OMat, relaxation, and quasi-harmonic phonons in supercells (40-atom unit cell): 9.4 min on 16 vCPUs (AMD EPYC).", "The learned potential PET-MAD, search for soft phonons and shears in small supercells, with nothing relaxed (40-atom unit cell, 8 irreducible q-points): 2.2 min on 4 vCPUs (Intel Xeon).", "The learned potential PET-OMat, search for soft phonons and shears in small supercells, with nothing relaxed (40-atom unit cell, 8 irreducible q-points): 1.8 min on 4 vCPUs (Intel Xeon).", "r²SCAN single point, 825 runs: from 9 s (40 atoms, 60 k-points) to 47 s (80 atoms, 18 k-points) on 16 vCPUs, summing to 5.0 h.", "Together these used 89 vCPU-hours."]}}